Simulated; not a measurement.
{"formula": "TiP2O7", "space_group": "Pa-3", "property": "surface energy and band edges", "of": {"face": "(1 0 0)", "termination": "O, with P at 1.43 Å beneath it as cut"}, "method": {"name": "r²SCAN on a slab, with HSE06 for the band edges that are marked so", "program": "dft", "known_error": "In our tests on ten faces, ionisation energies were on average 0.4 eV off in HSE06 and 0.8 in r²SCAN, and up to 1.1 and 1.7 too low (MgO), and seven faces' affinities 0.3 and 0.4 eV off on average, and up to 0.9 and 1.2; the surface energy is untested."}, "notes": ["The band edges are the crystal's own, and leave out the face's states in the gap.", "The cut isn't flat, but goes round some atoms.", "The cut breaks 6.0 Ti–O (1.93 Å) bonds per nm², for the two new faces together.", "The slab is bare and stoichiometric. A learned potential (PET-OMat) chose its cut and starting positions, from which r²SCAN relaxed it, with its middle held. A reconstruction may have been missed.", "The remaining notes are on the crystal's structure and ground state.", "A real form can lie above another if it is made at high pressure or temperature. DFT can also misrank two forms, as r²SCAN puts rutile above anatase, and hcp Co above bcc.", "In a wide-gap oxide of Ti, V, Nb, Ta, Mo or W, the gap in r²SCAN is typically 0 to 15% below the measured edge of absorption, by our tests."], "values": {"surface_energy_J_per_m2": 0.72, "ionisation_energy_eV": 10.05, "electron_affinity_eV": 6.76, "ionisation_energy_hse06_eV": 11.0, "electron_affinity_hse06_eV": 6.43, "gap_at_face_eV": 2.2, "filled_surface_states_above_valence_top_eV": 1.09, "tensile_surface_stress_averaged_over_directions_N_per_m": 2.6, "outer_atoms_move_out_from_slab_middle_A": {"O": -0.2}}, "structure": {"cell": {"a": 8.142}, "sites": [["Ti", "4a", 0, 0, 0], ["P", "8c", 0.3883, 0.3883, 0.3883], ["O", "4b", 0.5, 0.5, 0.5], ["O", "24d", 0.0583, 0.7129, 0.4147]], "relaxed_in": "r²SCAN", "starting_structure": "a calculated one from the Materials Project", "slab": {"atoms": 120, "thickness_A": 24.4, "surface_cell": {"a": 8.14, "b": 8.14, "gamma": 90.0}}}, "ground_state": {"method": "r²SCAN", "program": "dft", "energy_above_hull_meV_per_atom": 26, "magnetic_order": "none"}, "notes_on_the_results": {"notes": ["The remaining notes are on the crystal's structure and ground state.", "The crystal lies 26 meV per atom above another structure of this formula, one built by analogy with a form of TiAs₂O₇, in space group P2_1/c."]}, "run_times": {"this_property": ["The learned potential PET-OMat, first guess at the structure, which DFT may not use (40 atoms): 11 s on 4 vCPUs (AMD EPYC).", "The learned potential PET-OMat, screening and relaxations of candidate slabs, 2 runs: 14 min (at most 128 atoms, 5 faces) and 16 min (at most 200 atoms, 3 faces) on 16 vCPUs (AMD EPYC).", "r²SCAN relaxation in a fixed cell (80 atoms, 4 k-points, cell with vacuum, 6 steps): 2.5 min on 4 vCPUs (Intel Xeon Platinum 8488C).", "r²SCAN relaxation in a fixed cell (120 atoms, 4 k-points, cell with vacuum, 7 steps): 59 s on 16 vCPUs (AMD EPYC).", "r²SCAN single point, 2 runs: 7 s (40 atoms, 3×3×3 k-mesh) and 97 s (80 atoms, 9 k-points, cell with vacuum) on 4 vCPUs (Intel Xeon 6975P-C).", "r²SCAN single point, 2 runs (cell with vacuum): 34 s (80 atoms, 4 k-points) and 52 s (120 atoms, 9 k-points) on 16 vCPUs (Intel Xeon).", "r²SCAN single point with band energies (120 atoms, 9 k-points, bands at 16 k-points, cell with vacuum): 2.0 min on 16 vCPUs (AMD EPYC).", "r²SCAN single point with band energies (40 atoms, 3×3×3 k-mesh, bands at 1 k-point): 13 s on 4 vCPUs (AMD EPYC).", "HSE06 single point with band energies (40 atoms, 3×3×3 k-mesh, bands at 2 k-points): 40 s on 16 vCPUs (AMD EPYC).", "HSE06 single point (80 atoms, 4 k-points, cell with vacuum): 1.8 min on 16 vCPUs (AMD EPYC).", "Together these used 10 vCPU-hours."]}}